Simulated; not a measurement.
{"step": "cyclo[C(CH2CH3)(O)CHCHCHCH]* → (EtCp)* + O*", "abbreviations": {"EtCp": "ethylcyclopentadienyl, C7H9"}, "face": "Ru(10-15)", "about": "Part of a network of reactions for the thermal atomic layer deposition of Ru on itself. The slab was cut from the crystal at rev-vdW-DF2's lattice (a = 2.711, c = 4.276 Å), and is 7.2 Å thick, with its lowest 50% of atoms held. It has narrow (0001) terraces, between steps of both close-packed sorts. In rev-vdW-DF2's tests of this slab with Cl, CO and an adatom, a finer k-mesh than the energies' moved an energy of adsorption by up to 0.01 eV (0.6%), a wider cell (where the site was the same) by 0.01 eV (0.6%), and more held layers by 0.13 eV (7.0%), where the percentages are of those energies' mean size.", "method": "Plane-wave PAW DFT in our DFT code. rev-vdW-DF2 made the structures and vibrations, from starts that learned potentials proposed, and r²SCAN+rVV10, optB88-vdW and RPBE are single points on those structures. optB88-vdW is close kin to rev-vdW-DF2, so their agreement shows little, and RPBE has no dispersion, so it binds large fragments too weakly. A star marks what is adsorbed. Each fragment is alone in its cell on a clean face, where a film that grows is crowded and rough. Energies are electronic, with no zero-point energy unless they say so. The slab is Ru80, with its lowest 40 atoms held, in a cell of 1.35 nm² by 25 Å, with a dipole correction. Its k-mesh is 2×2 shifted for structures and 3×3 for energies, which are extrapolated from a Gaussian smearing of 0.2 eV. Each energy had a search for lower electronic states. rev-vdW-DF2's also tested for a magnet, and the other methods have spin only where it found one. Wavenumbers are with the slab held still, so by the reduced mass the stretch of a bond to one of its atoms is too low, by up to about half where that atom is much the lighter. Reactants and products are each at their lowest found, and apart, from runs that aren't among those timed here. Atoms count as bonded within 1.22 times the sum of their covalent radii plus 0.1 Å, and hollows of different stacking aren't told apart.", "search": "The learned potential PET-MAD began 18 scans and 40 guesses with the bonds half made, and refined the lowest, which it also tried at 24 other places. Another learned potential climbed from 32 copies of the lowest tops. DFT tried 1 of the lowest paths, and a lower one may exist. Moves between sites and conformers are taken to be faster than the step. One calculator jumped between all these structures, which is the likely cause of any warning on its trajectory's energy.", "known_errors": ["Against 15 barriers of small molecules on Ru, Rh, Ir and NiAl, derived from measurements (three are those of functionals that match molecular beams, one of them RPBE), the mean absolute error was 0.41 eV (46% of the mean size) in rev-vdW-DF2, 0.50 (55%) in r²SCAN+rVV10, 0.35 (39%) in optB88-vdW and 0.16 (18%) in RPBE. On average rev-vdW-DF2 put the 7 from the gas 0.56 eV (77%) too low, the 5 splittings on the surface 0.29 eV (31%) too low and the 3 recombinations 0.28 eV (22%) too high. In rev-vdW-DF2, 29 differences between them of over 0.2 eV (0.87 on average) were 58% off, and 86% had the right sign. So rev-vdW-DF2 missed our pass mark (0.2 eV and 25%, with differences under 50% off and 85% right in sign). RPBE met it. Trends between faces are barely tested. No measured case had a halogen, a precursor or a large ligand, or was on Mo or a silicide.", "A random 162 steps were searched again on PET-MAD alone, about three times as hard and from another seed. In rev-vdW-DF2 its top was over 0.1 eV lower (about 14% of a typical barrier) in 24, and that much higher in 11. Only 10 of the lower ones were converged saddles that lead to the products, and those were at most 0.5 eV lower.", "As a test of the program alone, VASP made r²SCAN+rVV10 single points on the same structures for 1099 steps of smaller fragments without spin. Its barriers differed from our DFT code's by a mean 0.004 eV (0.6% of their mean size), and by at most 0.03."], "outcome": "The top is a saddle that was converged on DFT's forces, with a negative curvature along its mode. DFT relaxations from its two sides gave the structures before and after it. Those could stop at 0.05 eV/Å, so either may be a shelf and no true minimum.", "top_above_the_reactants_eV": {"rev-vdW-DF2": 0.15, "r²SCAN+rVV10": 0.19, "optB88-vdW": 0.14, "RPBE": 0.2, "range": "0.06 eV, 35% of their mean size (0.05 eV without RPBE)"}, "reaction_energy_eV": {"rev-vdW-DF2": -1.41, "r²SCAN+rVV10": -1.44, "optB88-vdW": -1.36, "RPBE": -1.57, "range": "0.21 eV, 15% of their mean size (0.08 eV without RPBE)", "signs": "agree"}, "rates": {"about": "By transition-state theory, at kT/h over the highest in free energy of the top and the two sides, with no tunnelling, diffusion or count of equivalent paths. Where two fragments meet, a constant is per site, and is to be multiplied by both coverages. The adsorbate's atoms vibrate harmonically on a rigid slab, with imaginary modes and those under 50 cm⁻¹ raised to that, which understates the entropy of what is loosely bound.", "°C": [200, 300, 400], "forward": {"rev-vdW-DF2_zero_point_change_to_the_top_eV": -0.05, "rev-vdW-DF2_prefactor_over_the_top_at_300_°C_per_s": "5.1e+12", "log10_rate_constant_per_s": {"rev-vdW-DF2": [11.5, 11.8, 12.0], "r²SCAN+rVV10": [11.1, 11.4, 11.7], "optB88-vdW": [11.7, 11.9, 12.1], "RPBE": [11.0, 11.3, 11.6], "range": [0.7, 0.6, 0.5], "range_without_RPBE": [0.6, 0.5, 0.4]}}, "backward": {"rev-vdW-DF2_zero_point_change_to_the_top_eV": 0.01, "rev-vdW-DF2_prefactor_over_the_top_at_300_°C_per_s": "1.2e+12", "log10_rate_constant_per_s": {"rev-vdW-DF2": [-4.6, -1.7, 0.3], "r²SCAN+rVV10": [-5.4, -2.4, -0.2], "optB88-vdW": [-4.0, -1.2, 0.8], "RPBE": [-7.0, -3.7, -1.3], "range": [3.0, 2.5, 2.1], "range_without_RPBE": [1.4, 1.2, 1.0]}}}, "in_rev-vdW-DF2": {"apart": {"cyclo[C(CH2CH3)(O)CHCHCHCH]*": "O to 3 Ru; C to 1 Ru (×4)", "(EtCp)*": "C to 1 Ru (×4); C to 2 Ru", "O*": "O to 2 Ru"}, "along_the_path": {"before": {"eV_against_the_top_on_the_structures_mesh": -0.11, "parting_C8–O9_Å": 1.51, "bonded": "O to 3 Ru; C to 1 Ru (×4)"}, "top": {"eV_against_the_top_on_the_structures_mesh": 0.0, "parting_C8–O9_Å": 1.82, "bonded": "O to 3 Ru; C to 1 Ru (×4)"}, "after": {"eV_against_the_top_on_the_structures_mesh": -0.85, "parting_C8–O9_Å": 3.04, "bonded": "O to 3 Ru; C to 1 Ru (×4)"}}, "at_the_top": {"bonds_to_the_slab_Å": {"O9–Ru(s)": [2.03, 2.09, 2.11], "C10–Ru(s)": [2.17], "C12–Ru(s)": [2.21], "C14–Ru(s)": [2.19], "C16–Ru(s)": [2.16]}, "own_bonds_Å": {"C1–C5": 1.53, "C5–C8": 1.51, "C8–C10": 1.49, "C10–C12": 1.44, "C12–C14": 1.47, "C8–C16": 1.49, "C14–C16": 1.44}, "bader_charge_e": -0.91, "bader_charges_e": {"C1": 0.02, "C5": 0.05, "C8": 0.16, "O9": -0.86, "C10": -0.13, "C12": -0.12, "C14": -0.12, "C16": -0.13}, "work_function_eV": {"clean": 4.87, "with_it": 4.25}, "d_band_centre_of_the_bonded_atoms_when_clean_eV": -1.45, "largest_move_of_a_slab_atom_Å": 0.09, "wavenumbers_cm-1": "313i 79 95 110 139 178 241 251 326 337 365 413 445 464 570 586 641 723 730 743 751 784 853 863 941 964 983 1031 1040 1045 1117 1169 1228 1242 1296 1309 1342 1350 1360 1400 1431 1442 2879 2908 2921 2984 3010 3070 3087 3094 3105", "structure_Å": "C1 0.00 0.00 2.82; H2 -0.26 0.51 1.88; H3 -0.94 -0.25 3.33; H4 0.55 0.72 3.45; C5 0.82 -1.27 2.57; H6 0.19 -2.05 2.10; H7 1.15 -1.69 3.53; C8 2.06 -1.09 1.73; O9 1.28 -1.15 0.08; C10 2.83 0.18 1.79; H11 2.37 1.10 2.14; C12 4.22 -0.15 1.98; H13 4.95 0.52 2.45; C14 4.37 -1.61 1.98; H15 5.20 -2.13 2.45; C16 3.06 -2.19 1.76; H17 2.77 -3.18 2.10; Ru(s) 1.85 -2.49 -1.45; Ru(s) 1.56 0.25 -1.45; Ru(s) -0.58 -1.37 -0.69; Ru(s) 3.86 0.47 -0.11; Ru(s) 4.15 -2.23 -0.11"}}, "run_times": ["a search for a fragment's poses with the learned potential PET-MAD (97 atoms): 926 s on 16 vCPUs (AMD EPYC).", "a search for a step's saddles with the learned potential PET-MAD (97 atoms): 580 s on 16 vCPUs (Intel Xeon).", "rev-vdW-DF2 search for a saddle and its ends in our DFT code, with the learned potential PET-MAD choosing the steps (97 atoms): 840 s on 16 vCPUs (AMD EPYC).", "rev-vdW-DF2 relaxation of a slab in our DFT code (80 atoms): 45 s on 16 vCPUs (AMD EPYC).", "rev-vdW-DF2 single point on a slab in our DFT code, with a search for lower electronic states, 3 runs (80 to 97 atoms): 31 to 1,495 s each on 16 vCPUs (AMD EPYC, Intel Xeon).", "r²SCAN+rVV10 single point on a slab in our DFT code, with a search for lower electronic states, 2 runs (80 to 97 atoms): 170 to 234 s each on 16 vCPUs (AMD EPYC).", "optB88-vdW single point on a slab in our DFT code, with a search for lower electronic states, 2 runs (80 to 97 atoms): 45 to 77 s each on 16 vCPUs (AMD EPYC).", "RPBE single point on a slab in our DFT code, with a search for lower electronic states, 2 runs (80 to 97 atoms): 39 to 58 s each on 16 vCPUs (AMD EPYC).", "searches for saddles and their ends with a learned potential, and not DFT (97 atoms): 23 s on one shared H100.", "rev-vdW-DF2 force constants of an adsorbate by finite differences in our DFT code, 3 runs (97 atoms): 871 to 2,777 s each on 16 vCPUs (Intel Xeon)."]}